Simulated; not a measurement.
{"formula": "NbVO4", "space_group": "I4_1md", "property": "core-level shift in X-ray photoemission", "of": {"line": "Nb 3d", "reference": "niobium, in space group 229"}, "method": {"name": "r²SCAN without a U or spin–orbit coupling, with a core electron lifted to the lowest empty level on one atom in a supercell of 48 atoms, and the valence electrons relaxed (ΔSCF). Our own script subtracts the reference crystal's result", "program": "VASP 6.6.1, with our DFT code and pydefect 0.10.1 for a charged supercell's images", "known_error": "Our only tests on magnets were ten lines of Fe, Co, Ni, NiO, Co₃Sn₂S₂, CuBi₂O₄ and VN (to which r²SCAN gives moments), of which divalent Cu's lay 1.9 eV below the measured one with the electron lifted as here, and the others from 0.7 below to 0.4 above, while in ionic oxides without moments most lines were about 1 eV too high."}, "notes": ["Counted from the valence band's top, as the known error's measurements of such crystals are too, a shift tells as much of that top as of the atom's charge. Counted from the Fermi level, as most spectra are, the line would lie higher by up to that top's real distance from the conduction band. The top is r²SCAN's, whose error differs between kinds of state, so a small shift between two crystals with unlike tops may be the functional's.", "A positive shift is a higher binding energy than the reference's. The initial-state part is from the level's depth in the ground state, and the screening part is positive where the hole is screened less well than in the reference. Satellites, vibrations and surfaces are left out.", "The reference was calculated at its measured structure.", "The remaining notes are on the crystal's structure and ground state.", "In our tests on oxides, the gap in r²SCAN with a U missed measured ones by 0.5 eV on average, and was about as often too wide as too narrow.", "r²SCAN+U can choose the wrong magnetic order, or give one to a crystal that really has none."], "caution": "The crystal's structure or ground state is in some doubt; see the notes after the results.", "structure": {"cell": {"a": 6.623, "c": 6.068}, "sites": [["Nb", "4a", 0, 0, 0], ["V", "4a", 0, 0, 0.4876], ["O", "8b", 0, 0.2984, 0.4788], ["O", "8b", 0, 0.302, 0.99]], "relaxed_in": "r²SCAN+U (U = 1 eV on V)", "starting_structure": "a guess, made by putting other elements into another crystal's structure, and relaxing or resizing it with learned potentials"}, "values": {"binding_energy_from_the_valence_band_top_eV": 205.75, "binding_energy_shift_eV": 3.45, "initial_state_part_eV": 2.99, "screening_part_eV": 0.46, "counted_from": "the valence band's top", "reference_counted_from": "the Fermi level"}, "ground_state": {"method": "r²SCAN+U", "program": "our DFT code", "energy_above_hull_meV_per_atom": 5, "magnetic_order": "ferromagnetic"}, "notes_on_the_results": {"notes": ["The spins were started in the crystal's ferromagnetic order, but without its U. The reference, niobium, is calculated with no moments allowed, so any shift includes what the moments themselves do. The hole changes its atom's valence moment from 0.1 to 0.7 μB. A real line then has satellites, and this is the energy of its best screened part.", "In r²SCAN, whose gaps are usually too narrow, the hole pulls an empty level down to the valence band, and electrons fall into it. That makes the energy less sure than usual. With the core electron taken out, the supercell's charge then spreads through that band, and a point charge's correction for its periodic images doesn't apply. So the energy is a neutral supercell's, in which the core electron stays, and which has no such correction. That stands for photoemission with the lowered level filled, since taking an electron from the valence band's top, far from the hole, costs nothing on this scale. If a real hole pulls such a level down too, its line has satellites, and this is the energy of its best screened part.", "The level's depth is from the crystal's own cell, and the screening part from two runs of the supercell with the same settings, with the hole and without. There the hole's atom is a species of its own, and the others may have softer PAW files. The neutral supercell was run beside a charged one, and is taken since its energy is lower than that one's with the correction. Its valence band's top is placed by a further run of the crystal's own cell, with the other atoms' PAW files.", "The remaining notes are on the crystal's structure and ground state.", "The crystal lies 5 meV per atom above another structure of this formula, one from OQMD in space group C2/m."]}, "run_times": {"this_property": ["Our DFT code, PBEsol+U DFPT permittivity and Born charges with their ground state (12 atoms, 256 k-points, 256-point k-mesh for the field's response in a reduced basis, spin-polarised): 1.7 min on 16 vCPUs (AMD EPYC).", "pydefect, image-charge correction: 2 s on 4 vCPUs (Intel Xeon).", "Its runs, timed or not, include those on its reference."]}}